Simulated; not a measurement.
{"formula": "Cs3SbBr6", "space_group": "P4_2/m", "property": "refractive index and optical absorption", "method": {"name": "r²SCAN+rVV10 by independent particles, moved to HSE06's gap, without excitons, local fields, phonons or spin–orbit coupling", "program": "dft", "known_error": "In our tests on 54 crystals with direct gaps over 1.2 eV, it missed the refractive index measured below the gap by 3% on average, while Abbe numbers were about a quarter too high, and absorption near the edge was often only half the measured."}, "notes": ["The onsets share the error of HSE06's gap. In our tests on 31 oxides and halides of Zn, Cd, Ga, In, Ge, Sn or Sb, HSE06's gap was nearly always narrower than the measured one, by 0.55 eV on average.", "The remaining notes are on the crystal's structure and ground state.", "The gap of a halide in r²SCAN+rVV10 is typically 25 to 35% too narrow, by our tests.", "With spin–orbit coupling a gap in r²SCAN+rVV10 is usually too narrow, so it needn't be nearer the real one than the gap without."], "caution": "Some of these results are doubtful; see the notes after them.", "values": {"refractive_index_at_long_wavelengths": 1.97, "electronic_permittivity": 3.9, "refractive_index_at_589_nm": 2.07, "refractive_index_at_589_nm_by_polarisation": {"across c": 2.07, "along c": 2.06}, "birefringence_at_long_wavelengths": 0.009, "birefringence_at_589_nm": 0.005, "abbe_number": 13, "onset_of_direct_absorption_at_1_per_μm_eV": 3.73, "onset_above_band_gap_eV": 0.16, "onset_of_direct_absorption_at_10_per_μm_eV": 3.79, "direct_absorption_at_589_nm_per_μm": 0, "efficiency_of_an_ideal_solar_cell_0.5_μm_thick_by_direct_absorption_percent": 0.5}, "structure": {"cell": {"a": 9.746, "c": 7.948}, "sites": [["Cs", "2a", 0, 0, 0], ["Cs", "4j", 0.4075, 0.2353, 0], ["Sb", "2c", 0, 0.5, 0], ["Br", "4j", 0.2759, 0.5798, 0], ["Br", "8k", 0.0674, 0.3051, 0.2488]], "relaxed_in": "r²SCAN+rVV10", "starting_structure": "a guess, made by putting other elements into another crystal's structure, and relaxing or resizing it with learned potentials"}, "ground_state": {"method": "r²SCAN+rVV10", "program": "dft", "energy_above_hull_meV_per_atom": 0, "magnetic_order": "none"}, "notes_on_the_results": {"notes": ["Every transition is moved up by 0.48 eV, which makes the least direct gap 3.72 eV, as in HSE06. The band gap in HSE06 is 3.57 eV, and without phonons nothing is absorbed between the two.", "The transition across r²SCAN+rVV10's least direct gap, at M, is allowed: its Kane energy 2|p|²/m is 1.46 eV, as a mean over polarisations (2.2 across c and 0.00 along c). That is summed over the 2 transitions within about 0.03 eV of the lowest.", "Up to 11 eV, the mean ε₂, smoothed by 0.1 eV, has peaks of 5.4 at 4.3 eV, 6.8 at 5.7 eV and 4.0 at 8.3 eV.", "Spin–orbit coupling, which is left out, narrows the least direct gap by 0.21 eV, and may move the onsets by as much.", "The remaining notes are on the crystal's structure and ground state.", "Learned potentials relaxed some other structures of this formula and put them higher, and DFT didn't calculate them, so one may still be lower."]}, "run_times": {"this_property": ["HSE06 single point with band energies (20 atoms, 8 k-points, bands at 3 k-points): 11 s on 32 vCPUs (AMD EPYC).", "r²SCAN+rVV10 single point with independent-particle optics (20 atoms, 24 k-points, 12-point k-mesh for the optics, 211 bands, k·p interpolation between the k-points): 1.8 min on 4 vCPUs (Intel Xeon).", "r²SCAN+rVV10 single point with independent-particle optics (20 atoms, 24 k-points, 1 k-point for the optics, 50 empty bands): 57 s on 4 vCPUs (Intel Xeon).", "Together these used 17 vCPU-minutes."]}}